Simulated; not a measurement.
{"title": "Diffusion of Au through OsAl, by Os vacancies", "series": ["Au in intermetallic compounds, on a host atom's site", "Guests in OsAl, on the Os site"], "method": "Plane-wave PAW DFT in our DFT code, in a neutral periodic cell of the ideal crystal, of fixed size, at 0 K, with no zero-point energy or spin–orbit coupling. The learned potential PET-MAD-S 1.6 proposed starting structures, and gives none of the values. r²SCAN relaxed them with quicker settings: a 2×2×2 k-mesh, a smearing of 0.2 eV, coarser grids, larger cores for a host's late metals, and plane waves that fade out around 390 eV. r²SCAN's energies are single points at those structures, on a 5×5×5 mesh (interpolated from a coarser one) with that cutoff at 570 eV and a search for lower electronic and magnetic states, and are extrapolated from a smearing of 0.1 eV to none. PBEsol, RPBE and optB86b-vdW gave single points on the coarse mesh, with spin only where r²SCAN has moments and with those structures stretched to each one's own lattice, and take r²SCAN's correction for the mesh.", "search": "The potential found 8 forms and tried 39 paths between them. r²SCAN then made 7 relaxations, screened the saddles that could matter by single points, and made 2 climbing-image elastic bands, from bent starts. No saddle's vibrations were calculated. The search allows one vacancy, within 5.4 Å of the guest, and at most one host atom on a wrong site, so it leaves out clusters of vacancies. This is diffusion through the perfect lattice, while in a real film grain boundaries are often much faster.", "definitions": "The migration barrier is the highest saddle of the lowest path found on which the guest can travel without end, over the defect's lowest form. The pair has to travel as a whole, so the vacancy must also get round the guest, or leave it and come back. A binding energy is positive where the two attract. The activation energies are the highest saddle over the lone guest on its site, with and without the cost of making the vacancy, and hold at low temperature while few guests are paired. But where a vacancy costs less than the binding energy, most guests on these sites are paired in equilibrium, so the one with equilibrium vacancies counts from the pair, and equals the migration barrier. Clusters aren't allowed for. A guest that prefers another sort of site has to pay that difference too. A removed host atom goes to a reservoir at either of two limits. Each is where the host meets that pure element (hexagonal close-packed Os; face-centred cubic Al) or, if that comes first, where the other element's vacancies cost nothing. Each method has its own limits, which are named as in r²SCAN. These are outer bounds, which ignore antisites, the host's other compounds and any that the guest would form. A relaxation volume is by how much the defect would swell a free crystal, and directions are on the conventional cell's three axes.", "known_errors": "Against measurements, the main method's activation energies with equilibrium vacancies, taken at a pure element's chemical potential or midway between the two and not at these records' narrower limits, were 51% off on average (2.25 eV, and at worst 101% too high, for Mo in MoSi₂) for 10 cases in TiC, ZrC, NbC, NiAl, MoSi₂, TiSi₂, CoSi₂ and TiN, and 9 were too high. That misses our mark for the values. The other functionals erred alike. The cell's size and the search's limits explain a part. The rest, which wasn't tested, is probably that real samples are off stoichiometry, and diffuse by clusters of defects or along boundaries. So diffusion in a real film may be many decades faster. The barrier wasn't checked apart from the other terms. In tests, a final mesh 1.6 times as dense moved 9 barriers by 0.01 eV on average (0.4% of their size, and 0.03 eV at most), and 21 vacancies' formation energies by 0.03 eV on average (1.4% of their size, and 0.13 eV at most). Cells of twice the size moved 14 barriers by 0.09 eV on average (3.0% of their size, and 0.39 eV at most), and 12 vacancies' formation energies by 0.07 eV on average (2.3% of their size, and 0.29 eV at most). VASP in our DFT code's place moved 7 barriers by 0.01 eV on average (0.3% of their size, and 0.02 eV at most), and 4 vacancies' formation energies by 0.01 eV on average (0.3% of their size, and 0.02 eV at most). The search can miss a lower path or form. Of 53 routes that a test searched again, twice as hard and with other potentials, 4 ended with a saddle or a resting form over 0.1 eV lower, and 2 with one that much higher, by up to 23% of the barrier. Binding energies are less sure in proportion. The denser mesh moved 7 of them by 0.03 eV on average (9% of their size, and 0.06 eV at most), and the larger cells moved 10 by 0.04 eV (10%, and 0.14 eV at most).", "doubts": ["Some of these results are doubtful; see the notes after them."], "host": {"name": "OsAl", "structure": "CsCl type", "space_group": "Pm-3m (221)", "r²SCAN lattice constants, Å": [2.998, 2.998, 2.998], "r²SCAN bulk modulus, GPa": 253, "supercell": "108 sites, at least 12.72 Å from their images", "formation energy, eV per atom": {"r²SCAN": -0.44, "PBEsol": -0.35, "RPBE": -0.36, "optB86b-vdW": -0.37}, "r²SCAN mean Bader charges, e": {"Os": -2.29, "Al": 2.29}, "r²SCAN chemical potentials, in eV from the pure elements'": {"Os-rich": {"Os": 0.0, "Al": -0.89}, "Al-rich": {"Os": -0.89, "Al": 0.0}}}, "values": {"migration barrier, eV": {"r²SCAN": 3.16, "PBEsol": 3.24, "RPBE": 2.97, "optB86b-vdW": 3.03}, "vacancy's formation energy, eV": {"against pure Os": {"r²SCAN": 1.46, "PBEsol": 1.39, "RPBE": 1.25, "optB86b-vdW": 1.36}, "Os-rich": {"r²SCAN": 1.46, "PBEsol": 1.39, "RPBE": 1.25, "optB86b-vdW": 1.36}, "Al-rich": {"r²SCAN": 0.57, "PBEsol": 0.69, "RPBE": 0.53, "optB86b-vdW": 0.63}}, "activation energy with equilibrium vacancies, eV": {"Os-rich": {"r²SCAN": 4.34, "PBEsol": 4.38, "RPBE": 3.96, "optB86b-vdW": 4.14}, "Al-rich": {"r²SCAN": 3.45, "PBEsol": 3.67, "RPBE": 3.23, "optB86b-vdW": 3.41}}, "binding energy of the lowest pair, eV": {"r²SCAN": 0.28, "PBEsol": 0.25, "RPBE": 0.27, "optB86b-vdW": 0.25}, "activation energy at a fixed concentration of vacancies, eV": {"r²SCAN": 2.88, "PBEsol": 2.99, "RPBE": 2.7, "optB86b-vdW": 2.78}, "r²SCAN binding energy of a pair 5.19 Å apart, partly with the quicker settings, eV": 0.08, "the path's highest hop that moves the guest": {"in which": "the guest moves 3.0 Å", "its top over the lowest pair, eV": {"r²SCAN": 2.24, "PBEsol": 2.28, "RPBE": 2.0, "optB86b-vdW": 2.11}}, "directions": "That barrier is for travel in all three dimensions.", "agreement": "r²SCAN, PBEsol, RPBE and optB86b-vdW put the migration barrier from 2.97 to 3.24 eV, a spread of 9% of r²SCAN's value."}, "rates": {"about": "Each is log₁₀ of a rate in s⁻¹, as ν exp(−E/kT) with that functional's energy. ν is 3 THz, the frequency in a sine-shaped well of the limiting hop's r²SCAN height, length and mass. That leaves out the entropy and the number of equivalent hops, which can add two or more decades, and an error of 0.1 eV is 0.75 decades at 400 °C.", "one pair's passages over the highest saddle": {"100 °C": {"r²SCAN": -30.2, "PBEsol": -31.3, "RPBE": -27.7, "optB86b-vdW": -28.5}, "400 °C": {"r²SCAN": -11.2, "PBEsol": -11.8, "RPBE": -9.8, "optB86b-vdW": -10.2}, "800 °C": {"r²SCAN": -2.4, "PBEsol": -2.7, "RPBE": -1.5, "optB86b-vdW": -1.8}}}, "the lowest form, in r²SCAN": {"form": "The guest is on a site of Os, 0.0 Å from its centre. Empty site: Os (3.0 Å from the guest).", "guest's nearest atoms' distances, Å": {"Al": [2.68, 2.68, 2.68, 2.68, 2.69, 2.69, 2.69, 2.69], "Os": [2.96, 2.96, 2.96, 2.96, 3.03]}, "guest's Bader charge, e": -1.7, "guest's Bader volume, Å³": 23.4, "guest's moment, μB": 0.0, "relaxation volume, Å³": 1.9, "atoms around the guest (x y z from it, Å)": "Al -1.55 -1.55 -1.54; Al 1.55 -1.55 -1.54; Al 1.55 1.55 -1.54; Al -1.55 1.55 -1.54; Al 1.55 -1.55 1.56; Al -1.55 1.55 1.56; Al -1.55 -1.55 1.56; Al 1.55 1.55 1.56; Os 0.00 -2.96 0.02; Os -2.96 0.00 0.02; Os 2.96 0.00 0.02; Os 0.00 2.96 0.02; Os 0.00 0.00 -3.03"}, "the highest saddle, in r²SCAN": {"on a hop in which": "an atom of Os moves 3.04 Å", "that atom's nearest atoms' distances, Å": {"Al": [2.39, 2.39, 2.42, 2.42]}, "guest's nearest atoms' distances, Å": {"Al": [2.67, 2.67, 2.67, 2.67, 2.7, 2.7, 2.7, 2.7], "Os": [2.92, 2.96, 3.01, 3.01, 3.01, 3.36]}, "guest's Bader charge, e": -1.6, "guest's Bader volume, Å³": 22.3, "guest's moment, μB": 0.0, "relaxation volume, Å³": 5.6, "atoms around the guest (x y z from it, Å)": "Al -1.52 1.53 1.57; Al -1.52 -1.54 1.57; Al 1.53 -1.72 1.35; Al 1.53 1.73 1.35; Al 1.54 -1.58 -1.55; Al 1.54 1.58 -1.55; Al -1.58 1.52 -1.57; Al -1.58 -1.52 -1.57; Os 2.92 0.00 0.01; Os -2.96 0.00 0.04; Os 0.01 0.00 -3.01; Os -0.06 -3.01 -0.04; Os -0.06 3.01 -0.04; Os 1.43 0.00 3.04"}, "path": {"about": "Energies here are r²SCAN's with the quicker settings, over form A, which is the lowest with the final ones. These hops can be repeated without end, and each round advances the guest by 1.73 Å along [1 1 1] on average.", "forms": {"A": {"energy, eV": 0.0, "form": "The guest is on a site of Os, 0.0 Å from its centre. Empty site: Os (3.0 Å from the guest)."}, "B": {"energy, eV": 0.29, "form": "The guest is on a site of Os, 0.0 Å from its centre. Empty site: Os (4.2 Å from the guest)."}}, "hops": [{"from": "A", "to": "B", "in which": "an atom of Os moves 3.04 Å", "top, eV": 3.23}, {"from": "B", "to": "A", "in which": "an atom of Os moves 3.04 Å", "top, eV": 3.23}, {"from": "A", "to": "A", "in which": "the guest moves 3.0 Å", "top, eV": 2.24}]}, "notes_on_the_results": {"doubts": ["A host atom's hop limits the path, and atoms can take wrong sites well under its top. Cycles with two host atoms on wrong sites weren't tried, so the barrier is an upper bound."]}, "run_times": ["r²SCAN relaxation of the perfect supercell, in our DFT code (108 atoms): 31 s on 16 vCPUs (AMD EPYC).", "r²SCAN single points at the full cutoff, on the fine mesh with a search for lower electronic states, and on the coarse mesh, in our DFT code, 6 runs (107 to 108 atoms): 37 to 45 s each on one H100.", "single points in PBEsol, RPBE, optB86b-vdW, in our DFT code, 4 runs (107 to 108 atoms): 13 to 20 s each on one H100.", "relaxations of a reference crystal or molecule in each functional, in our DFT code, 8 runs (1 to 2 atoms): 6 to 31 s each on 8 vCPUs (AMD EPYC, Intel Xeon).", "a search for forms and paths with the learned potential PET-MAD-S 1.6, which only proposes structures (107 atoms): 798 s on 8 vCPUs (AMD EPYC).", "a stretch of the search for the lowest path, which is many r²SCAN relaxations and elastic bands, in our DFT code (107 atoms): 49 s on one H100.", "a search for single sites' forms with the learned potential PET-MAD-S 1.6, which only proposes structures, 2 runs (107 to 108 atoms): 55 to 306 s each on 4 vCPUs (Intel Xeon).", "r²SCAN relaxations of one site, in our DFT code, 2 runs (107 to 108 atoms): 28 to 45 s each on 8 vCPUs (AMD EPYC, AMD EPYC 9755)."]}